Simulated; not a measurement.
{"formula": "Ce7O12", "space_group": "R-3", "property": "optical response and colour of a metal", "method": {"name": "r²SCAN+U (U = 1 eV on Ce)", "program": "dft", "known_error": "In our tests on 21 metals, its reflectance near 633 nm missed the measured one by 4 percentage points in the median, but by 19 to 28 in copper, TiN and AuAl₂, and in an earlier test by 38 in VN."}, "notes": ["The spectrum is that of independent particles, without local fields or spin–orbit coupling. The free electrons' damping isn't calculated, but taken as 0.1 eV. The transitions between bands are smeared by 0.1 eV, and their lifetimes, which would smooth peaks and dips, are left out.", "A reflectance is a flat surface's at normal incidence, and the colour is that of its mirror reflection in daylight. They and ε are means over polarisations. The film is free-standing and has that mean ε, and the sunlight is AM1.5G. The sphere is far smaller than the wavelength, and a value for a range is a mean over photon energy.", "These are the figures of the magnetic order that is given, and can change much with that order. The plasma energy and colour can be far off if the moments are false. Correlation, which makes the electrons of a narrow f band heavier, is left out, so the real plasma energies are probably lower. r²SCAN+U misplaces the f levels of Ce, so the transitions from or to them are unreliable.", "The lowest plasmon is taken as the first energy at which ε₁ rises through zero with an ε₂ under 2, or under 5 if that zero is sharp. The strongest peak of energy loss can lie far higher.", "The remaining notes are on the crystal's structure and ground state.", "r²SCAN+U can choose the wrong magnetic order, or give one to a crystal that really has none."], "caution": "The crystal's structure or ground state is in some doubt; see the notes after the results.", "values": {"unscreened_plasma_energy_of_free_electrons_eV": 0.23, "polarisation_of_plasmon_and_onset": "along c", "lowest_plasmon_eV": 0.28, "interband_onset_eV": 3.4, "width_of_clear_window_above_plasmon_eV": 3.11, "reflectance_percent": {"450 nm": 17, "550 nm": 15, "633 nm": 14, "650 nm": 14}, "permittivity_at_633_nm": {"ε1": 4.9, "ε2": 0.17}, "interband_ε2": {"0.5 eV": 0.4, "0.75 eV": 1.0, "1 eV": 0.33, "1.25 eV": 0.21, "1.5 eV": 0.35, "2 eV": 0.15, "3 eV": 0.23, "5 eV": 3.8}, "colour_CIELAB": {"L*": 46, "a*": 0, "b*": -4, "C*": 4}, "sunlight_absorbed_by_an_opaque_piece_percent": 85, "daylight_through_a_10_nm_film_percent": 94, "width_of_hyperbolic_range_eV": 0.0, "absorption_of_a_small_sphere_in_water_um2_per_um3": {"400 to 700 nm": 0.44, "700 to 1350 nm": 0.64}, "mean_interband_ε2_from_800_to_2500_nm": 0.51}, "structure": {"cell": {"a": 10.349, "c": 9.632}, "sites": [["Ce", "3a", 0, 0, 0], ["Ce", "18f", 0.0461, 0.2549, 0.6525], ["O", "18f", 0.0347, 0.2205, 0.3978], ["O", "18f", 0.0375, 0.2101, 0.8929]], "relaxed_in": "r²SCAN+U (U = 1 eV on Ce)", "starting_structure": "a measured one from the Crystallography Open Database"}, "ground_state": {"method": "r²SCAN+U", "program": "dft", "energy_above_hull_meV_per_atom": 0, "magnetic_order": "ferromagnetic", "kind_of_order_is_decided_in_this_method": false}, "notes_on_the_results": {"notes": ["The free electrons' plasma energy is 0.23 eV (0.2 across c and 0.3 along c). The plasmon is given for light polarised along c, where the crystal conducts best. With the transitions between bands, the lowest plasmon lies at 0.28 eV, where that polarisation's ε₁ rises through zero and ε₂, with the free electrons' part, is 0.77. By axis, the lowest plasmons are: 0.26 eV across c and 0.28 eV along c.", "Up to 8 eV, the mean ε₂ of the transitions between bands has local peaks of 1.4 at 0.8 eV, 0.35 at 1.5 eV and 4.8 at 4.7 eV. For light polarised along c, the ε₂ of the transitions between bands first reaches 1 at 3.40 eV. It stays under 1 from the plasmon up to 3.40 eV, which is a clear window of 3.11 eV.", "Between 0.5 and 5 eV, a small sphere of it in water absorbs with its most prominent peak at 0.88 eV, where its cross-section for each volume is 2.0 μm² per μm³ and ε is 3.9 + 1.8i for the polarisation that absorbs most. By 5 eV that cross-section has risen further, to 26. The sphere's plasmon needs ε₁ near −3.5 and a small ε₂.", "The remaining notes are on the crystal's structure and ground state.", "The magnetic order is undecided, since the lowest states are too close to rank with confidence.", "The crystal comes out as a metal with its U, which suits insulators: a U favours moments, and an order of charges or orbitals that would open a gap can be missed."]}, "run_times": {"this_property": ["r²SCAN+U single point with independent-particle optics (19 atoms, 324 k-points, 174 empty bands, spin-polarised): 88 min on 16 vCPUs (AMD EPYC)."]}}